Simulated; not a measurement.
{"step": "CH2* → CH* + H*", "face": "θ-CuAl₂(101)", "about": "Part of a network of reactions for the thermal atomic layer deposition of CuAl2 on itself. The slab was cut from the crystal at rev-vdW-DF2's lattice (a = 6.044, c = 4.870 Å), and is 6.3 Å thick, with its lowest 42% of atoms held and Al and Cu outermost. In rev-vdW-DF2 its surface energy is 20% above that of the lowest face that was tried, (001), at chemical potentials midway between those of the film's equilibria with its two neighbouring solids. In rev-vdW-DF2's tests of this slab with Cl, CO and an adatom, a finer k-mesh than the energies' moved an energy of adsorption by up to 0.03 eV (2.5%), a wider cell (where the site was the same) by 0.01 eV (1.1%), and more held layers by 0.11 eV (10.4%), where the percentages are of those energies' mean size. By rev-vdW-DF2's static energies this ending would take up more Al even at the film's Al-poor limit, so a lone fragment here binds to a face that would probably be partly covered. The film is taken to be this form of the crystal, though it may grow in another, or be amorphous.", "method": "Plane-wave PAW DFT in our DFT code. rev-vdW-DF2 made the structures and vibrations, from starts that learned potentials proposed, and r²SCAN+rVV10, optB88-vdW and RPBE are single points on those structures. optB88-vdW is close kin to rev-vdW-DF2, so their agreement shows little, and RPBE has no dispersion, so it binds large fragments too weakly. A star marks what is adsorbed. Each fragment is alone in its cell on a clean face, where a film that grows is crowded and rough. Energies are electronic, with no zero-point energy unless they say so. The slab is Al48Cu24, with its lowest 30 atoms held, in a cell of 1.41 nm² by 22.5 Å, with a dipole correction. Its k-mesh is 2×2 shifted for structures and 3×3 shifted for energies, which are extrapolated from a Gaussian smearing of 0.2 eV. Each energy had a search for lower electronic states. rev-vdW-DF2's also tested for a magnet, and the other methods have spin only where it found one. Wavenumbers are with the slab held still, so by the reduced mass the stretch of a bond to one of its atoms is too low, by up to about half where that atom is much the lighter. Reactants and products are each at their lowest found, and apart, from runs that aren't among those timed here. Atoms count as bonded within 1.22 times the sum of their covalent radii plus 0.1 Å, and hollows of different stacking aren't told apart.", "search": "The learned potential PET-MAD began 18 scans and 40 guesses with the bonds half made, and refined the lowest, which it also tried at 24 other places. Another learned potential climbed from 32 copies of the lowest tops. DFT tried 3 of the lowest paths, and a lower one may exist. Moves between sites and conformers are taken to be faster than the step. One calculator jumped between all these structures, which is the likely cause of any warning on its trajectory's energy.", "known_errors": ["Against 15 barriers of small molecules on Ru, Rh, Ir and NiAl, derived from measurements (three are those of functionals that match molecular beams, one of them RPBE), the mean absolute error was 0.41 eV (46% of the mean size) in rev-vdW-DF2, 0.50 (55%) in r²SCAN+rVV10, 0.35 (39%) in optB88-vdW and 0.16 (18%) in RPBE. On average rev-vdW-DF2 put the 7 from the gas 0.56 eV (77%) too low, the 5 splittings on the surface 0.29 eV (31%) too low and the 3 recombinations 0.28 eV (22%) too high. In rev-vdW-DF2, 29 differences between them of over 0.2 eV (0.87 on average) were 58% off, and 86% had the right sign. So rev-vdW-DF2 missed our pass mark (0.2 eV and 25%, with differences under 50% off and 85% right in sign). RPBE met it. Trends between faces are barely tested. No measured case had a halogen, a precursor or a large ligand, or was on Mo or a silicide.", "A random 162 steps were searched again on PET-MAD alone, about three times as hard and from another seed. In rev-vdW-DF2 its top was over 0.1 eV lower (about 14% of a typical barrier) in 24, and that much higher in 11. Only 10 of the lower ones were converged saddles that lead to the products, and those were at most 0.5 eV lower.", "As a test of the program alone, VASP made r²SCAN+rVV10 single points on the same structures for 1099 steps of smaller fragments without spin. Its barriers differed from our DFT code's by a mean 0.004 eV (0.6% of their mean size), and by at most 0.03."], "outcome": "The top is a saddle that was converged on DFT's forces, with a negative curvature along its mode. DFT relaxations from its two sides gave the structures before and after it. Those could stop at 0.05 eV/Å, so either may be a shelf and no true minimum.", "top_above_the_reactants_eV": {"rev-vdW-DF2": 1.15, "r²SCAN+rVV10": 1.09, "optB88-vdW": 1.19, "RPBE": 1.21, "range": "0.12 eV, 10% of their mean size (0.10 eV without RPBE)"}, "reaction_energy_eV": {"rev-vdW-DF2": 0.31, "r²SCAN+rVV10": 0.26, "optB88-vdW": 0.29, "RPBE": 0.43, "range": "0.17 eV, 53% of their mean size (0.05 eV without RPBE)", "signs": "agree"}, "rates": {"about": "By transition-state theory, at kT/h over the highest in free energy of the top and the two sides, with no tunnelling, diffusion or count of equivalent paths. Where two fragments meet, a constant is per site, and is to be multiplied by both coverages. The adsorbate's atoms vibrate harmonically on a rigid slab, with imaginary modes and those under 50 cm⁻¹ raised to that, which understates the entropy of what is loosely bound.", "°C": [200, 300, 400], "forward": {"rev-vdW-DF2_zero_point_change_to_the_top_eV": -0.12, "rev-vdW-DF2_prefactor_over_the_top_at_300_°C_per_s": "6.0e+12", "log10_rate_constant_per_s": {"rev-vdW-DF2": [1.8, 3.7, 5.1], "r²SCAN+rVV10": [2.3, 4.2, 5.5], "optB88-vdW": [1.3, 3.3, 4.8], "RPBE": [1.1, 3.1, 4.6], "range": [1.2, 1.1, 0.9], "range_without_RPBE": [1.0, 0.9, 0.7]}}, "backward": {"rev-vdW-DF2_zero_point_change_to_the_top_eV": -0.02, "rev-vdW-DF2_prefactor_over_the_top_at_300_°C_per_s": "9.1e+12", "log10_rate_constant_per_s": {"rev-vdW-DF2": [4.2, 5.8, 6.9], "r²SCAN+rVV10": [4.2, 5.8, 6.9], "optB88-vdW": [3.5, 5.2, 6.4], "RPBE": [4.7, 6.2, 7.2], "range": [1.2, 1.0, 0.8], "range_without_RPBE": [0.7, 0.6, 0.5]}}}, "in_rev-vdW-DF2": {"apart": {"CH2*": "C to 2 Al and 1 Cu", "CH*": "C to 3 Al and 1 Cu", "H*": "H to 1 Al and 1 Cu"}, "along_the_path": {"before": {"eV_against_the_top_on_the_structures_mesh": -0.79, "parting_C1–H3_Å": 1.11, "bonded": "C to 2 Al and 1 Cu"}, "top": {"eV_against_the_top_on_the_structures_mesh": 0.0, "parting_C1–H3_Å": 1.76, "bonded": "C to 2 Al and 1 Cu; H to 1 Cu"}, "after": {"eV_against_the_top_on_the_structures_mesh": -0.58, "parting_C1–H3_Å": 2.83, "bonded": "C to 2 Al and 1 Cu; H to 1 Al and 1 Cu"}}, "at_the_top": {"bonds_to_the_slab_Å": {"C1–Al(s)": [1.98, 1.99], "C1–Cu(s)": [1.99], "H3–Cu(s)": [1.54]}, "own_bonds_Å": {"C1–H2": 1.1}, "bader_charge_e": -1.61, "bader_charges_e": {"C1": -1.55, "H2": 0.06, "H3": -0.12}, "work_function_eV": {"clean": 4.6, "with_it": 4.46}, "d_band_centre_of_the_bonded_atoms_when_clean_eV": -3.3, "largest_move_of_a_slab_atom_Å": 0.28, "wavenumbers_cm-1": "985i 387 414 494 519 668 902 1722 3043", "structure_Å": "C1 0.00 0.00 0.85; H2 -0.17 -0.06 1.93; H3 -0.56 1.65 1.07; Al(s) -1.03 -1.03 -0.50; Cu(s) 0.15 1.62 -0.30; Al(s) 1.72 -0.50 0.01"}}, "run_times": ["a search for a fragment's poses with the learned potential PET-MAD (75 atoms): 114 s on 16 vCPUs (Intel Xeon).", "a search for a step's saddles with the learned potential PET-MAD (75 atoms): 432 s on 16 vCPUs (Intel Xeon).", "rev-vdW-DF2 search for a saddle and its ends in our DFT code, with the learned potential PET-MAD choosing the steps (75 atoms): 1,091 s on 16 vCPUs (Intel Xeon).", "rev-vdW-DF2 relaxation of a slab in our DFT code (72 atoms): 53 s on 16 vCPUs (Intel Xeon).", "rev-vdW-DF2 single point on a slab in our DFT code, with a search for lower electronic states, 3 runs (72 to 75 atoms): 18 to 276 s each on 16 vCPUs (AMD EPYC, Intel Xeon).", "r²SCAN+rVV10 single point on a slab in our DFT code, with a search for lower electronic states, 2 runs (72 to 75 atoms): 121 to 152 s each on 16 vCPUs (AMD EPYC, Intel Xeon).", "optB88-vdW single point on a slab in our DFT code, with a search for lower electronic states, 2 runs (72 to 75 atoms): 28 to 32 s each on 16 vCPUs (AMD EPYC).", "RPBE single point on a slab in our DFT code, with a search for lower electronic states, 2 runs (72 to 75 atoms): 21 to 34 s each on 16 vCPUs (AMD EPYC, Intel Xeon).", "searches for saddles and their ends with a learned potential, and not DFT (75 atoms): 15 s on one shared H100.", "rev-vdW-DF2 force constants of an adsorbate by finite differences in our DFT code (75 atoms): 344 s on 16 vCPUs (Intel Xeon)."]}